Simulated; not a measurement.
{"formula": "C3H10Cd2N2Se2", "space_group": "Cmc2_1", "property": "orbital make-up of the electronic states", "method": {"name": "r²SCAN+rVV10, with Löwdin's projections of the states", "program": "our DFT code", "known_error": "In our tests on 61 crystals, our DFT code and VASP agreed within 0.05 eV on a centre and 1 point on a share nine times in ten, but another choice of orbitals often changes a share by 10 to 60% of itself, and typically moves a centre by 0.1 eV, or by 0.3 for an early metal's d and 0.7 for a metal's p."}, "notes": ["Our DFT code projects the states on free atoms' orbitals, made orthogonal by Löwdin's method, and our own script averages over energy, so counts and shares are approximate.", "A shell's centre is the mean energy of the middle 80% of its filled states, over all its element's atoms, and its marks are the means around their 10% and 90% points. Its count includes its share of the bonds, so a formally empty shell has one too.", "What a shell has below the lowest energy that is counted, as in the 2s bands of N, O and F, is left out, so its count can be short.", "In our tests against measurement (in arXiv:1505.05245 and arXiv:2007.11150), r²SCAN put the d states of Zn and Cd 1.6 to 3.2 eV too high.", "Energies are from the valence-band top, and states are counted down to −12 eV, or −17 for Cd 4d. A shell may have gaps between its marks, so its centre is a mean and needn't be a level. Weight in a distant band can pull a mark far out, and the centre too.", "The shares of the highest filled and the lowest empty state are means over any states that are degenerate with them. Those within 0.3 eV can differ, since a flatter band nearby can outweigh that state.", "These states are calculated without spin–orbit coupling, which would split Se 4p.", "The remaining notes are on the crystal's structure and ground state.", "The gap in r²SCAN+rVV10 is typically 20 to 30% too narrow, by our tests."], "caution": "Some of these results are doubtful; see the notes after them.", "values": {"filled_shells": {"N 2p": {"electrons_per_atom": 4.0, "centre_eV": -5.48, "lower_mark_eV": -8.7, "upper_mark_eV": -1.3}, "H 1s": {"electrons_per_atom": 0.6, "centre_eV": -5.92, "lower_mark_eV": -10.0, "upper_mark_eV": -3.4}, "Cd 4d": {"electrons_per_atom": 10.0, "centre_eV": -7.27, "lower_mark_eV": -7.6, "upper_mark_eV": -6.8}, "C 2p": {"electrons_per_atom": 2.9, "centre_eV": -5.74, "lower_mark_eV": -9.0, "upper_mark_eV": -3.2}, "Se 4p": {"electrons_per_atom": 5.2, "centre_eV": -1.18, "lower_mark_eV": -3.7, "upper_mark_eV": -0.3}}, "shares_within_0.3_eV_of_the_valence_band_top_percent": {"Se 4p": 87, "N 2p": 5, "Cd 4d": 4, "H 1s": 1, "C 2p": 1, "the rest": 3}, "shares_within_0.3_eV_of_the_conduction_band_bottom_percent": {"Se 4p": 16, "H 1s": 10, "C 2p": 4, "N 2p": 2, "the rest": 67}, "shares_of_the_highest_filled_state_percent": {"Se 4p": 83, "N 2p": 9, "Cd 4d": 5, "H 1s": 1, "C 2p": 1, "the rest": 2}, "shares_of_the_lowest_empty_state_percent": {"Se 4p": 14, "H 1s": 11, "C 2p": 4, "N 2p": 2, "the rest": 69}}, "structure": {"cell": {"a": 20.59, "b": 6.852, "c": 6.744}, "sites": [["N", "8b", 0.1224, 0.1885, 0], ["H", "4a", 0, 0.0124, 0], ["H", "4a", 0, 0.2047, 0.1745], ["H", "8b", 0.0605, 0.2254, 0.7596], ["H", "8b", 0.0599, 0.4166, 0.9327], ["H", "8b", 0.1258, 0.2182, 0.1482], ["H", "8b", 0.1276, 0.0409, 0.9844], ["Cd", "8b", 0.21, 0.3489, 0.8524], ["C", "4a", 0, 0.1719, 0.0152], ["C", "8b", 0.0605, 0.2573, 0.9187], ["Se", "8b", 0.1798, 0.2956, 0.4757]], "relaxed_in": "r²SCAN+rVV10", "starting_structure": "a measured one from the Crystallography Open Database"}, "ground_state": {"method": "r²SCAN+rVV10", "program": "our DFT code", "energy_above_hull_meV_per_atom": 54, "magnetic_order": "none"}, "notes_on_the_results": {"notes": ["The rest of the states lies in shells that aren't named, such as most elements' outer s, or in no orbital, as between the atoms. At the conduction-band bottom it is so large that the named shells are a poor description. Most metals' empty p shells aren't projected on, so their neighbours' counts and shares take in part of that weight."]}, "run_times": {"this_property": ["Our DFT code, r²SCAN+rVV10 single point with density of states (38 atoms, 4×4×4 k-mesh, 9×9×9 k-mesh for the density of states): 2.1 min on 16 vCPUs (AMD EPYC)."]}}